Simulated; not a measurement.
{"formula": "La2PdCuZn4", "space_group": "Amm2", "property": "optical response and colour of a metal", "method": {"name": "r²SCAN", "program": "dft", "known_error": "In our tests on 21 metals, its reflectance near 633 nm missed the measured one by 4 percentage points in the median, but by 19 to 28 in copper, TiN and AuAl₂, and in an earlier test by 38 in VN."}, "notes": ["The spectrum is that of independent particles, without local fields or spin–orbit coupling. The free electrons' damping isn't calculated, but taken as 0.1 eV. The transitions between bands are smeared by 0.1 eV, and their lifetimes, which would smooth peaks and dips, are left out.", "A reflectance is a flat surface's at normal incidence, and the colour is that of its mirror reflection in daylight. They and ε are means over polarisations. The film is free-standing and has that mean ε, and the sunlight is AM1.5G. The sphere is far smaller than the wavelength, and a value for a range is a mean over photon energy.", "r²SCAN misplaces the f levels of La, so the transitions from or to them are unreliable.", "The lowest plasmon is taken as the first energy at which ε₁ rises through zero with an ε₂ under 2, or under 5 if that zero is sharp. The strongest peak of energy loss can lie far higher. Over 8 eV ε₁ often grazes zero, so the plasmon can be many eV wide, and another zero could have counted. Its energy hasn't been tested against measurement."], "structure": {"cell": {"a": 7.22, "b": 4.36, "c": 9.89}, "sites": [["La", "2a", 0, 0, 0], ["La", "2b", 0.5, 0, 0.1403], ["Pd", "2a", 0, 0, 0.2818], ["Cu", "2b", 0.5, 0, 0.8526], ["Zn", "4c", 0.1951, 0, 0.7159], ["Zn", "4c", 0.3153, 0, 0.4244]], "relaxed_in": "r²SCAN", "starting_structure": "a calculated one from the Open Quantum Materials Database"}, "values": {"unscreened_plasma_energy_of_free_electrons_eV": 3.47, "least_unscreened_plasma_energy_over_polarisations_eV": 2.81, "polarisation_of_plasmon_and_onset": "along b", "lowest_plasmon_eV": 12.3, "interband_onset_eV": null, "reflectance_percent": {"450 nm": 56, "550 nm": 62, "633 nm": 59, "650 nm": 58}, "permittivity_at_633_nm": {"ε1": -2.4, "ε2": 26}, "interband_ε2": {"0.5 eV": 82, "0.75 eV": 46, "1 eV": 33, "1.25 eV": 28, "1.5 eV": 22, "2 eV": 25, "3 eV": 12, "5 eV": 6.9}, "plasmonic_quality_−ε1/ε2_at_633_nm": 0.09, "colour_CIELAB": {"L*": 82, "a*": -4, "b*": 4, "C*": 5}, "sunlight_absorbed_by_an_opaque_piece_percent": 39, "daylight_through_a_10_nm_film_percent": 19, "width_of_hyperbolic_range_eV": 0.0, "absorption_of_a_small_sphere_in_water_um2_per_um3": {"400 to 700 nm": 16, "700 to 1350 nm": 5.5}, "mean_interband_ε2_from_800_to_2500_nm": 38}, "ground_state": {"method": "r²SCAN", "program": "dft", "energy_above_hull_meV_per_atom": 16, "magnetic_order": "none"}, "notes_on_the_results": {"notes": ["The free electrons' plasma energy is 3.47 eV (3.5 along a, 4.0 along b and 2.8 along c). The plasmon is given for light polarised along b, where the crystal conducts best. That polarisation's ε₁ first rises through zero at 4.24 eV, but with an ε₂ of 5.3 that is too damped to count as a plasmon. The lowest zero that is sharp, or has little loss, is the plasmon at 12.30 eV.", "For light polarised along b, the ε₂ of the transitions between bands is already over 1 at 0.3 eV, the lowest energy that is looked at, so no onset is given. A clear window, in which it stays under 1 just above the plasmon, is looked for only where the plasmon lies under 5 eV.", "At 633 nm, depending on the polarisation, it reflects 55% along a, 57% along b and 64% along c, a contrast of 9 points.", "The absorption of a small sphere of it in water has no strong, clear peak between 0.5 and 5 eV, but rises to 76 μm² per μm³ by 5 eV. The sphere's plasmon needs ε₁ near −3.5 and a small ε₂.", "From 0.68 eV to 1.88 eV, ε₁ is negative for one polarisation and positive for another, and that is the widest of several such stretches. But to count as hyperbolic it has to be larger in size than ε₂ in both, and no such range is 0.05 eV wide. Within that stretch it comes nearest at 1.04 eV, where ε is −12 + 23i along a, −22 + 33i along b and 11 + 42i along c."]}, "run_times": {"this_property": ["r²SCAN single point with independent-particle optics (8 atoms, 400 k-points, 200-point k-mesh for the optics, 130 bands, k·p interpolation between the k-points): 2.1 min on 4 vCPUs (AMD EPYC)."]}}